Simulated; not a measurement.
{"material": "amorphous SiO₂/largely crystalline HfO₂ with an oxide layer of Ce", "family": "dipole layers between amorphous silica and largely crystalline hafnia", "design": {"dopant": "Ce", "codopant": null, "share": 50}, "added_cations_1e14_per_cm2": {"Ce": 7.26}, "method": "Learned potentials made this structure. NEP89 quenched the two films, and PET-MAD relaxed them, and then, with every mass set to 25 u, melted the middle of the stack at 5000 K, held it at 3200 K for 4.5 ps, cooled it to 1400 K in 9 ps and then to 100 K, and relaxed it. r²SCAN at 500 eV (PAW, Γ point, dipole correction) then relaxed it for up to 12 steps, towards 0.12 eV/Å. Atoms tagged 0 stayed where the potentials put them, and those tagged 2 moved as one body. The undoped stacks' and crystalline oxides' values were calculated beforehand in the DFT code, with the same PAW files. A threshold shift is the vacuum step of a blank, which is the same stack with a layer of HfO₂, less this stack's.", "check_against_measurements": "This method missed its check: for six elements, differences between mean shifts were 0.32 V off, where 0.25 was allowed and predicting no change gives 0.44. That supports a large change's direction, and not its size. The other quantities are unchecked. No measured shift was compared for Ce.", "limits": "There is no silicon channel, gate metal or fixed charge, and the layer was put at the interface by hand. The potentials have no explicit long-range electrostatics. PET-MAD's energies favour large dipoles more than r²SCAN's do, so it probably exaggerates differences between layers. The slab's free faces can set its gap. The melt's height is fixed by an assumed volume for each oxide, which the added thickness mostly repeats.", "note": "This is one small glass. Its step scatters from glass to glass by 0.6 to 1.2 V, depending on the layer, so only the mean of many is a prediction. A state's shares are as the DFT code divides it among the atoms, and another division would give other shares.", "zero_of_the_shifts": "The blank only adds HfO₂ to HfO₂, which should shift nothing, yet its vacuum step lies 0.26 ± 0.05 V from that of the stack with no layer, for an unknown cause. So the zero of these shifts is unsure by about that much, and those from the blank were mostly more negative than the measured ones.", "threshold_shift_of_all_cells_V": {"mean": -0.481, "standard_error": 0.057, "cells": 124, "mean_from_the_stack_with_no_layer": -0.22}, "r2SCAN": {"vacuum_step_hafnia_less_silica_eV": 0.444, "slab_gap_eV": 0.939, "highest_filled_state_shares": {"O": 0.95, "Si": 0.0, "Hf": 0.05, "Ce": 0.0}, "lowest_empty_state_shares": {"O": 0.05, "Si": 0.0, "Hf": 0.0, "Ce": 0.95}, "threshold_shift_V": -2.088, "largest_force_left_eV_per_angstrom": 0.514, "dopants": {"Ce": {"effective_coordination_number": 5.16, "oxygen_bond_angstrom": 2.222, "share_of_its_oxygens_on_Si": 0.25, "share_of_its_oxygens_on_Hf": 0.72}}, "Si_O_Si_bridges": 44, "oxygens_on_one_Si": 8, "O_O_bonds": 0}, "structure_from_the_learned_potentials": {"cell_angstrom": [10.5, 10.5, 29.0], "elements": "O Si Si O O Si Si O O Si O O Si O O O O O Si O O O O O O O O O Si O O Si O O O Si Si O O O Si O O O Si O O Si O O Si Si Si O Si O O O O Si O O Si Si Si O Si Si O O O O O O Hf O Hf Hf O O O O Hf Hf O Hf O O O O O O Hf Hf O O Hf Hf O O Hf O O Hf Hf O O O O Hf Hf O O Hf O O Hf O O O O O Hf O O Hf O Hf O Hf O O O O Hf O O O Hf O O O O Hf Ce O Ce O O Ce O O O Ce Ce O Ce O O O Ce O O O O Ce O O", "tags": "011101000001011010001111010101010000000011110111101000111001010111011001112211222121221112221211221122122221111211211122121212111222221211221121111111111111111111111111", "positions_angstrom": [[0.079, 10.281, 7.47], [7.274, 5.275, 10.255], [10.298, 4.448, 12.807], [1.336, 3.822, 9.653], [1.404, 2.57, 7.266], [6.652, 3.378, 8.876], [5.028, 10.358, 6.835], [2.867, 2.865, 5.156], [10.083, 4.404, 7.49], [9.795, 4.608, 5.879], [2.537, 8.238, 8.239], [5.71, 2.168, 9.45], [1.362, 2.436, 5.645], [9.495, 7.976, 11.648], [3.492, 0.955, 10.145], [9.0, 10.304, 5.311], [8.174, 6.577, 9.831], [5.268, 10.115, 8.414], [1.043, 3.939, 8.066], [8.203, 4.44, 5.527], [8.716, 9.213, 9.275], [6.309, 9.917, 13.329], [1.097, 1.023, 11.276], [0.743, 8.574, 10.16], [4.459, 1.349, 6.531], [9.028, 0.883, 12.135], [0.972, 0.906, 5.255], [7.02, 8.334, 11.263], [0.024, 10.211, 5.833], [6.666, 5.35, 11.761], [4.045, 9.175, 6.302], [2.65, 0.932, 11.574], [6.815, 3.069, 7.31], [0.403, 8.743, 5.312], [2.076, 5.134, 7.672], [9.358, 0.05, 8.523], [3.682, 5.298, 7.893], [0.218, 3.483, 5.118], [10.279, 6.094, 5.429], [7.656, 1.917, 5.192], [5.884, 9.25, 11.945], [0.548, 3.414, 16.483], [0.328, 8.901, 15.612], [3.124, 2.109, 12.57], [0.621, 7.326, 6.052], [3.659, 5.293, 9.512], [8.93, 4.474, 13.712], [5.034, 0.683, 9.674], [5.719, 10.481, 10.917], [2.228, 7.192, 5.841], [0.52, 7.35, 11.416], [4.264, 2.882, 6.002], [7.805, 0.562, 6.056], [8.265, 0.832, 7.602], [10.106, 1.619, 11.193], [6.077, 4.917, 9.123], [7.937, 3.761, 9.86], [6.435, 10.212, 6.052], [4.238, 3.925, 7.26], [3.173, 8.585, 12.843], [4.31, 6.599, 7.14], [1.371, 6.404, 10.008], [3.308, 7.849, 6.85], [2.272, 5.003, 10.332], [1.188, 7.708, 8.902], [9.72, 1.206, 9.632], [7.058, 3.302, 5.74], [8.386, 8.102, 10.458], [4.576, 8.25, 12.074], [5.545, 3.432, 5.123], [0.199, 7.421, 7.636], [10.237, 3.172, 11.779], [0.059, 5.827, 11.978], [2.219, 1.242, 16.586], [4.245, 3.688, 22.356], [0.363, 3.691, 23.831], [5.891, 8.588, 19.614], [5.546, 8.097, 16.121], [5.66, 5.443, 21.873], [3.13, 5.438, 22.068], [2.805, 0.187, 23.879], [3.211, 3.677, 16.51], [6.908, 1.937, 23.457], [9.509, 4.681, 16.183], [8.382, 5.438, 22.068], [6.909, 8.937, 23.457], [5.466, 6.188, 15.238], [2.508, 6.752, 16.741], [3.335, 8.284, 14.418], [8.054, 7.187, 23.88], [5.614, 3.691, 23.828], [5.658, 1.941, 21.871], [6.169, 5.074, 19.852], [1.66, 8.936, 23.458], [2.006, 4.815, 19.019], [9.736, 3.826, 20.258], [1.659, 5.437, 23.459], [4.246, 7.188, 22.358], [9.553, 0.176, 20.251], [6.624, 0.06, 18.98], [1.659, 1.937, 23.456], [0.363, 0.191, 23.83], [0.37, 1.464, 14.72], [9.496, 3.688, 22.356], [9.495, 7.19, 22.357], [0.363, 7.193, 23.833], [0.408, 1.942, 21.873], [7.034, 8.251, 17.406], [0.421, 1.949, 18.655], [8.817, 8.365, 16.289], [0.165, 5.614, 19.689], [3.132, 8.937, 22.068], [7.296, 7.925, 14.879], [6.884, 0.688, 17.011], [8.055, 0.187, 23.879], [1.507, 7.29, 19.412], [0.175, 8.951, 19.651], [9.628, 6.56, 15.462], [2.804, 7.185, 23.881], [3.131, 1.94, 22.067], [9.676, 5.397, 17.972], [8.381, 8.939, 22.068], [1.993, 3.056, 18.047], [2.805, 3.687, 23.882], [4.336, 7.2, 20.248], [9.495, 0.189, 22.355], [5.568, 2.136, 17.673], [5.347, 1.927, 19.717], [4.453, 0.015, 20.169], [4.244, 0.189, 22.356], [5.613, 0.192, 23.829], [0.41, 5.443, 21.874], [8.381, 1.939, 22.067], [5.612, 7.191, 23.832], [3.237, 6.524, 18.661], [0.41, 8.941, 21.872], [8.39, 10.305, 15.751], [5.032, 5.344, 18.182], [6.91, 5.437, 23.458], [5.66, 8.941, 21.874], [9.642, 7.254, 20.262], [4.473, 8.231, 17.991], [8.055, 3.687, 23.881], [9.104, 2.044, 19.543], [7.591, 1.139, 13.685], [4.408, 3.79, 14.218], [5.368, 3.986, 16.266], [8.598, 1.704, 17.642], [9.609, 9.087, 17.977], [3.494, 10.473, 17.962], [2.874, 10.091, 12.429], [6.73, 2.003, 15.368], [5.247, 10.088, 16.274], [0.05, 0.652, 16.682], [7.292, 5.996, 14.03], [7.124, 3.231, 19.684], [2.074, 2.734, 14.727], [2.764, 4.755, 11.799], [1.765, 7.718, 12.479], [6.911, 6.95, 19.839], [1.451, 7.224, 15.117], [1.616, 9.859, 18.494], [0.943, 4.48, 13.993], [6.312, 2.462, 12.499], [7.519, 4.65, 15.955], [4.766, 3.68, 12.196], [4.622, 3.757, 20.307], [3.36, 1.933, 18.952]]}, "structure_after_r2SCAN": {"cell_angstrom": [10.5, 10.5, 29.0], "elements": "O Si Si O O Si Si O O Si O O Si O O O O O Si O O O O O O O O O Si O O Si O O O Si Si O O O Si O O O Si O O Si O O Si Si Si O Si O O O O Si O O Si Si Si O Si Si O O O O O O Hf O Hf Hf O O O O Hf Hf O Hf O O O O O O Hf Hf O O Hf Hf O O Hf O O Hf Hf O O O O Hf Hf O O Hf O O Hf O O O O O Hf O O Hf O Hf O Hf O O O O Hf O O O Hf O O O O Hf Ce O Ce O O Ce O O O Ce Ce O Ce O O O Ce O O O O Ce O O", "tags": "011101000001011010001111010101010000000011110111101000111001010111011001112211222121221112221211221122122221111211211122121212111222221211221121111111111111111111111111", "positions_angstrom": [[0.079, 10.281, 7.47], [7.274, 5.295, 10.14], [10.173, 4.448, 12.698], [1.315, 3.833, 9.651], [1.404, 2.57, 7.266], [6.658, 3.355, 8.86], [5.028, 10.358, 6.835], [2.867, 2.865, 5.156], [10.083, 4.404, 7.49], [9.795, 4.608, 5.879], [2.537, 8.238, 8.239], [5.699, 2.154, 9.416], [1.362, 2.436, 5.645], [9.394, 7.989, 11.575], [3.496, 0.892, 10.076], [9.0, 10.304, 5.311], [8.155, 6.592, 9.698], [5.268, 10.115, 8.414], [1.043, 3.939, 8.066], [8.203, 4.44, 5.527], [8.658, 9.228, 9.229], [5.882, 9.597, 13.318], [1.111, 0.982, 11.217], [0.671, 8.592, 10.113], [4.459, 1.349, 6.531], [8.997, 0.83, 12.043], [0.972, 0.906, 5.255], [6.896, 8.277, 11.124], [0.024, 10.211, 5.833], [6.622, 5.371, 11.604], [4.045, 9.175, 6.302], [2.668, 0.903, 11.503], [6.815, 3.069, 7.31], [0.403, 8.743, 5.312], [2.076, 5.134, 7.672], [9.358, 0.05, 8.523], [3.682, 5.298, 7.893], [0.218, 3.483, 5.118], [10.279, 6.094, 5.429], [7.656, 1.917, 5.192], [5.69, 9.091, 11.816], [0.35, 3.052, 16.121], [0.144, 8.768, 15.246], [3.165, 2.105, 12.445], [0.621, 7.326, 6.052], [3.636, 5.269, 9.525], [8.749, 4.371, 13.463], [5.053, 0.662, 9.672], [5.733, 10.461, 10.929], [2.228, 7.192, 5.841], [0.409, 7.36, 11.343], [4.264, 2.882, 6.002], [7.805, 0.562, 6.056], [8.265, 0.832, 7.602], [10.111, 1.574, 11.172], [6.043, 4.884, 9.069], [7.955, 3.784, 9.792], [6.435, 10.212, 6.052], [4.238, 3.925, 7.26], [3.086, 8.532, 12.708], [4.31, 6.599, 7.14], [1.35, 6.428, 9.988], [3.308, 7.849, 6.85], [2.227, 5.02, 10.346], [1.18, 7.722, 8.887], [9.743, 1.215, 9.595], [7.058, 3.302, 5.74], [8.301, 8.1, 10.377], [4.341, 8.149, 11.725], [5.545, 3.432, 5.123], [0.199, 7.421, 7.636], [10.305, 3.12, 11.754], [-0.057, 5.816, 11.857], [2.064, 1.062, 16.23], [4.205, 3.494, 21.958], [0.323, 3.497, 23.433], [5.794, 8.45, 19.168], [5.291, 8.221, 15.535], [5.62, 5.249, 21.475], [3.091, 5.244, 21.67], [2.765, -0.007, 23.481], [3.075, 3.461, 15.99], [6.869, 1.743, 23.059], [9.463, 4.496, 15.765], [8.342, 5.244, 21.671], [6.87, 8.742, 23.059], [5.329, 6.179, 15.354], [2.326, 6.527, 16.386], [3.37, 8.179, 14.25], [8.014, 6.992, 23.482], [5.574, 3.497, 23.43], [5.618, 1.747, 21.473], [6.117, 4.903, 19.495], [1.62, 8.742, 23.06], [1.992, 4.621, 18.638], [9.668, 3.653, 19.844], [1.62, 5.243, 23.061], [4.206, 6.994, 21.96], [9.5, -0.028, 19.849], [6.642, 0.075, 18.785], [1.619, 1.743, 23.059], [0.324, -0.003, 23.432], [0.287, 1.235, 14.296], [9.457, 3.494, 21.959], [9.456, 6.996, 21.959], [0.323, 6.998, 23.435], [0.369, 1.748, 21.475], [6.8, 8.662, 16.932], [0.334, 1.773, 18.322], [8.644, 8.28, 15.882], [0.158, 5.412, 19.317], [3.092, 8.743, 21.671], [7.114, 7.775, 14.529], [6.798, 0.431, 16.761], [8.015, -0.007, 23.481], [1.467, 7.129, 19.043], [0.03, 8.729, 19.272], [9.41, 6.464, 15.136], [2.764, 6.991, 23.483], [3.091, 1.746, 21.67], [9.862, 5.233, 17.502], [8.341, 8.744, 21.67], [1.889, 2.87, 17.663], [2.766, 3.493, 23.484], [4.303, 7.038, 19.83], [9.455, -0.005, 21.957], [5.546, 1.995, 17.356], [5.271, 1.744, 19.361], [4.354, -0.202, 19.716], [4.205, -0.005, 21.958], [5.573, -0.002, 23.431], [0.371, 5.248, 21.476], [8.342, 1.745, 21.669], [5.573, 6.997, 23.434], [3.182, 6.358, 18.28], [0.37, 8.747, 21.475], [8.28, 10.216, 15.323], [4.898, 5.078, 17.86], [6.87, 5.243, 23.06], [5.62, 8.747, 21.476], [9.568, 7.014, 19.857], [4.358, 8.054, 17.516], [8.015, 3.493, 23.483], [8.981, 1.856, 19.206], [7.325, 0.932, 13.401], [5.112, 4.144, 13.803], [5.288, 3.774, 16.087], [8.512, 1.486, 17.289], [9.402, 8.819, 17.617], [3.291, 10.28, 17.637], [2.855, 10.079, 12.401], [6.59, 1.812, 15.062], [4.889, 10.196, 16.041], [-0.084, 0.48, 16.402], [6.973, 5.742, 13.948], [7.072, 3.098, 19.307], [1.815, 2.52, 14.406], [2.682, 4.78, 11.824], [1.639, 7.728, 12.408], [6.822, 6.813, 19.232], [1.211, 7.034, 14.851], [1.332, 9.674, 17.995], [0.67, 4.58, 14.016], [6.304, 2.387, 12.148], [7.459, 4.449, 15.79], [4.792, 3.656, 11.856], [4.577, 3.58, 19.928], [3.282, 1.795, 18.537]]}, "run_times": ["melt and quench of 2 cells with the learned potential PET-MAD, 64 runs (168 atoms): 2,114 to 5,692 s each on 4 vCPUs (AMD EPYC, Intel Xeon).", "r²SCAN relaxation, 128 runs (168 atoms): 595 to 18,327 s each on 16 vCPUs (AMD EPYC, Intel Xeon).", "HSE06 single point, 4 runs (168 atoms): 548 to 1,435 s each on 16 vCPUs (AMD EPYC, Intel Xeon)."]}